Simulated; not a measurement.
{"formula": "Na3H5Se4O16", "space_group": "P-1", "property": "band gap", "method": {"name": "HSE06, without phonons or spin–orbit coupling, but for the values that name the coupling", "program": "dft"}, "values": {"band_gap_eV": 5.89, "gap_type": "direct", "valence_top_at": "Γ", "conduction_bottom_at": "Γ", "least_direct_gap_eV": 5.89, "band_gap_with_spin_orbit_eV": 5.89}, "structure": {"cell": {"a": 5.839, "b": 7.257, "c": 8.929, "alpha": 105.02, "beta": 91.78, "gamma": 105.64}, "sites": [["Na", "1a", 0, 0, 0], ["Na", "2i", 0.1947, 0.3717, 0.4194], ["H", "1d", 0.5, 0, 0], ["H", "2i", 0.1469, 0.3878, 0.884], ["H", "2i", 0.4075, 0.1245, 0.6387], ["Se", "2i", 0.2073, 0.8581, 0.3418], ["Se", "2i", 0.3318, 0.6735, 0.8251], ["O", "2i", 0.0298, 0.8309, 0.188], ["O", "2i", 0.108, 0.7593, 0.8018], ["O", "2i", 0.1187, 0.6772, 0.4208], ["O", "2i", 0.2583, 0.0791, 0.4644], ["O", "2i", 0.2614, 0.5206, 0.9439], ["O", "2i", 0.4231, 0.5595, 0.6686], ["O", "2i", 0.4388, 0.1431, 0.0674], ["O", "2i", 0.4745, 0.8473, 0.2687]], "relaxed_in": "r²SCAN", "starting_structure": "a measured one from the Crystallography Open Database"}, "ground_state": {"method": "r²SCAN", "program": "dft", "energy_above_hull_meV_per_atom": 1, "band_gap_eV": 4.55, "magnetic_order": "none"}, "notes_on_the_results": {"notes": ["Spin–orbit coupling doesn't change the gap in r²SCAN on this structure, and so is taken not to change HSE06's."], "on_the_method": {"known_error": "In our tests on crystals other than halides to which it gave 4 to 6 eV, HSE06 missed 14 measured band gaps by 0.4 eV on average, nearly always too narrow, and 28 edges of absorption by as much, either way."}}, "run_times": {"this_property": ["HSE06 single point with band energies (28 atoms, 18 k-points, bands at 7 k-points): 30 s on 16 vCPUs (AMD EPYC).", "r²SCAN+SOC single point with band energies (28 atoms, 36 k-points, with a search for the band edges over many further k-points): 23 s on 16 vCPUs (AMD EPYC).", "Together these used 14 vCPU-minutes.", "Of these, the runs added for a study of the band edges with spin–orbit coupling (methods run: r²SCAN+SOC) used 6.1 vCPU-minutes.", "A calculation may also rest on runs that weren't added for it."]}}